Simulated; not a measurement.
{"formula": "Ba2RuIrSi2", "space_group": "P-4m2", "property": "electric field gradients and quadrupole couplings", "method": {"name": "r²SCAN+rVV10", "program": "dft", "known_error": "These runs use the DFT code's usual PAW data, as the ground state did."}, "notes": ["The gradients are for atoms at rest. Vzz is the tensor's principal value of largest size. A coupling is the size of eQVzz/h, for the isotope's tabulated quadrupole moment Q (Stone, IAEA, INDC(NDS)-0833, 2021).", "Spin–orbit coupling is left out, which can move the gradients at and beside Ir. In our tests it moved some heavy elements' by next to nothing, and Bi's in Bi₂Se₃ by over half.", "The gradients are those of the magnetic state, whose order, uneven filling of the orbitals or slight distortion can give a site a gradient or an asymmetry that the structure's symmetry forbids. Where it makes a site's atoms differ, the largest is given. An NQR line leaves out the hyperfine field of that order, which would split it.", "The remaining notes are on the crystal's structure and ground state.", "r²SCAN+rVV10 can give a metal moments that are too large, or that the real one lacks, and can choose the wrong order."], "caution": "Some of these results are doubtful; see the notes after them.", "values": {"sites": {"Ba": {"Vzz_1e21_V_per_m2": -7.09, "asymmetry": 0.02, "isotope": "137Ba", "quadrupole_coupling_size_MHz": 40.4, "highest_NQR_line_MHz": 20.2}, "Ru": {"Vzz_1e21_V_per_m2": 6.07, "asymmetry": 0.0, "isotope": "101Ru", "quadrupole_coupling_size_MHz": 67.6, "highest_NQR_line_MHz": 20.3}, "Ir": {"Vzz_1e21_V_per_m2": 24.0, "asymmetry": 0.0, "Vzz_axis": "along c", "isotope": "191Ir", "quadrupole_coupling_size_MHz": 473, "highest_NQR_line_MHz": 237}, "Si": {"Vzz_1e21_V_per_m2": 0.9, "asymmetry": 0.73}}}, "structure": {"cell": {"a": 4.198, "c": 9.465}, "sites": [["Ba", "2g", 0, 0.5, 0.2906], ["Ru", "1a", 0, 0, 0], ["Ir", "1b", 0.5, 0.5, 0], ["Si", "2g", 0, 0.5, 0.8828]], "relaxed_in": "r²SCAN+rVV10", "starting_structure": "a calculated one from the Open Quantum Materials Database"}, "ground_state": {"method": "r²SCAN+rVV10", "program": "dft", "energy_above_hull_meV_per_atom": 0, "magnetic_order": "ferromagnetic", "kind_of_order_is_decided_in_this_method": false}, "notes_on_the_results": {"notes": ["By Löwdin's projections in the DFT code, Ir's d orbitals hold 8.11 electrons, and dxy + dx²−y² − (dxz + dyz)/2 − dz² is −0.22, with z along the axis of Vzz. These counts move charge from anions to cations, so they compare only between sites with like neighbours, and to about 0.03 electron. A positive imbalance makes Vzz more positive, but uneven p orbitals, which aren't counted, often outweigh it.", "The gradient at Ir is less sure than the known error says.", "At Ba, Ru and Si, a coarser mesh of k-points may change the gradient by up to a quarter, or by 0.04 × 10²¹ V/m² where it is small."]}, "run_times": {"this_property": ["r²SCAN+rVV10 single point with electric field gradients (6 atoms, 2,352 k-points, spin-polarised): 2.7 min on 4 vCPUs (Intel Xeon).", "r²SCAN+rVV10 single point with electric field gradients on a coarser k-mesh as a check (6 atoms, 1,152 k-points, spin-polarised): 3.8 min on 4 vCPUs (Intel Xeon).", "r²SCAN+rVV10 single point (6 atoms, 576 k-points, spin-polarised): 88 s on 4 vCPUs (AMD EPYC).", "Together these used 32 vCPU-minutes."]}}